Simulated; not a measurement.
{"formula": "Sc2Fe2GeSiC", "space_group": "Cm", "property": "magnetic moments under pressure", "method": {"name": "r²SCAN, from cells of slightly less and more volume with the shape and atoms relaxed, at 0 K", "program": "dft", "known_error": "In our tests of r²SCAN on three strongly magnetic metals, the net moment's fall with pressure was within 12% of the measured one in two of them, but three times too small in YFe₂, and in 29 crystals whose d ln m/d ln V was 1 or more, another meta-GGA found no magnetic order in half, and typically differed by a factor of two in the rest."}, "notes": ["The remaining notes are on the crystal's structure and ground state.", "r²SCAN puts the magnetic metals Cr, Fe and Co too low in energy beside many of their compounds, so one that has been made can seem unstable, most of all where that element is among its competing phases.", "A non-collinear magnetic order, of which none was calculated, may be lower.", "r²SCAN can give a metal moments that are too large, or that the real one lacks, and can choose the wrong order."], "values": {"log_moment_slope_with_log_volume": 1.47, "hydrostatic_bulk_modulus_GPa": 124}, "structure": {"cell": {"a": 10.317, "b": 3.58, "c": 6.657, "beta": 125.09}, "sites": [["Sc", "2a", 0, 0, 0], ["Sc", "2a", 0.1275, 0, 0.56], ["Fe", "2a", 0.359, 0, 0.1916], ["Fe", "2a", 0.7629, 0, 0.3525], ["Ge", "2a", 0.4238, 0, 0.6184], ["Si", "2a", 0.707, 0, 0.9456], ["C", "2a", 0.5623, 0, 0.2775]], "relaxed_in": "r²SCAN", "starting_structure": "a calculated one from the Open Quantum Materials Database"}, "ground_state": {"method": "r²SCAN", "program": "dft", "energy_above_hull_meV_per_atom": 9, "magnetic_order": "antiferromagnetic"}, "notes_on_the_results": {"notes": ["With 2% less and more volume (steps of 0.02 in ln V), and the shape and atoms relaxed, in the same magnetic order, the pressure changes by +2.59 and −2.38 GPa, which is a bulk modulus of 124 GPa. Each 1% of volume changes a by 0.35%, b by 0.26% and c by 0.42%, and the angles too.", "The integral of the spin density's size, which is 0.77 μB per atom, changes by −3.02% when squeezed and by +2.84% when stretched, so d ln m/d ln V is 1.47."]}, "run_times": {"this_property": ["r²SCAN relaxation in a fixed cell, 7 runs (14 atoms, 540 k-points, spin-polarised): from 61 s (2 steps) to 88 s (4 steps) on 16 vCPUs (AMD EPYC), summing to 8.5 min."]}}